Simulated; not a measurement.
{"series": "Core levels after a step on several surfaces: H₂S replaces a surface OH with SH, releasing H₂O", "what_changes": "the surface", "about": "These values are gathered from the members' own records, and the series may have further members that aren't given here. A pair of members is compared in the methods that have both. The methods disagree on it if two put it in opposite orders, each by more than any stated margin, and it's otherwise too close to tell if one is within that margin. Signs are counted likewise. A percentage is null where the mean size is within the margin. Agreement between methods doesn't show that they're right.", "quantities": [{"quantity": "S 2p3/2 binding energy from the clean face's vacuum level, in eV", "methods_and_checks": ["Plane-wave PAW DFT in VASP 6.6.1, as the difference of total energies with and without a core hole, corrected on a surface for the hole's periodic images. Each functional takes the same structure, which r²SCAN+rVV10 in our DFT code relaxed, mostly from a learned potential's proposal. Each element's binding energies are tied to one measured line, so the functionals' agreement on their size shows little, and it's their changes between members that test them. The runs have a frozen core, and on our test molecules r²SCAN's 2p shifts of Al, Si, P and S were on average 6 to 7% larger than all-electron PySCF's, by up to 0.6 eV, and some metals' were off by as large a share or more. A small shift whose initial- and final-state parts nearly cancel can be off by a larger one. A member with unlike atoms of an element gives the sort that its note names. Unless the quantity names an element, that atom can be of another element from one member to the next, as the one that binds comes first. Outside metals each face has its own zero, its vacuum level, so a change of binding energy between faces includes that of their potentials, and spectra wouldn't show it as it stands. Members can differ in their site and coverage, and their own records have the known errors."], "members": [{"member": "hydroxylated anatase TiO₂(001), with 4.7 terminal OH per nm²", "note": "2p3/2 of S in SH, bonded to H, and to Ti of the surface; its sort is unchecked against measurements", "r²SCAN": 167.43, "HSE06": 167.5, "PBEsol": 167.45}, {"member": "hydroxylated bixbyite In₂O₃(111), with 3.4 bridging OH per nm²", "note": "2p3/2 of S in SH, bonded to H, and to 2 In of the surface; its sort is unchecked against measurements", "r²SCAN": 166.46, "HSE06": 166.47, "PBEsol": 166.52}, {"member": "hydroxylated hexagonal La₂O₃(0001), with 10.0 OH per nm²", "note": "2p3/2 of S in SH, bonded to H, and to 2 La of the surface; its own record has a doubt; its sort is unchecked against measurements. Its energy was slow to settle, as La₂O₃'s is without a hole too.", "r²SCAN": 165.32, "HSE06": 165.33, "PBEsol": 165.4}, {"member": "hydroxylated rutile SnO₂(110), with 4.7 terminal OH and 4.7 bridging OH per nm²", "note": "2p3/2 of S in SH, bonded to H, and to Sn of the surface; its sort is unchecked against measurements", "r²SCAN": 167.36, "HSE06": 167.43, "PBEsol": 167.32}, {"member": "hydroxylated wurtzite ZnO(0001), with 5.6 bridging OH per nm²", "note": "2p3/2 of S in SH, bonded to H, and to Zn of the surface; its own record has a doubt; its sort is unchecked against measurements", "r²SCAN": 164.9, "HSE06": 164.87, "PBEsol": 164.95}, {"member": "hydroxylated β-Ga₂O₃(010), with 5.8 terminal OH and 5.8 bridging OH per nm²", "note": "2p3/2 of S in SH, bonded to H, and to Ga of the surface; its sort is unchecked against measurements", "r²SCAN": 167.26, "HSE06": 167.3, "PBEsol": 167.25}], "agreement": {"margin": 0.1, "all methods": {"on_each_member's_sign": {"agree": 6, "disagree": 0}, "on_each_pair's_order": {"agree": 13, "disagree": 0, "too_close_to_tell": 2}}, "HSE06 against r²SCAN": {"on_each_member's_sign": {"agree": 6, "disagree": 0}, "on_each_pair's_order": {"agree": 13, "disagree": 0, "too_close_to_tell": 2}, "mean_difference": 0.0283, "mean_absolute_difference_as_percent_of_the_mean_size": 0.0, "mean_absolute_difference_in_changes_between_members_as_percent_of_their_mean_size": 3.6}, "PBEsol against r²SCAN": {"on_each_member's_sign": {"agree": 6, "disagree": 0}, "on_each_pair's_order": {"agree": 13, "disagree": 0, "too_close_to_tell": 2}, "mean_difference": 0.0267, "mean_absolute_difference_as_percent_of_the_mean_size": 0.0, "mean_absolute_difference_in_changes_between_members_as_percent_of_their_mean_size": 4.3}}}, {"quantity": "shift from the substrate's own line, of a surface atom that the species has changed, in eV", "methods_and_checks": ["Plane-wave PAW DFT in VASP 6.6.1, as the difference of total energies with and without a core hole, corrected on a surface for the hole's periodic images. Each functional takes the same structure, which r²SCAN+rVV10 in our DFT code relaxed, mostly from a learned potential's proposal. Each element's binding energies are tied to one measured line, so the functionals' agreement on their size shows little, and it's their changes between members that test them. The runs have a frozen core, and on our test molecules r²SCAN's 2p shifts of Al, Si, P and S were on average 6 to 7% larger than all-electron PySCF's, by up to 0.6 eV, and some metals' were off by as large a share or more. A small shift whose initial- and final-state parts nearly cancel can be off by a larger one. A member with unlike atoms of an element gives the sort that its note names. Unless the quantity names an element, that atom can be of another element from one member to the next, as the one that binds comes first. Outside metals each face has its own zero, its vacuum level, so a change of binding energy between faces includes that of their potentials, and spectra wouldn't show it as it stands. Members can differ in their site and coverage, and their own records have the known errors."], "members": [{"member": "hydroxylated anatase TiO₂(001), with 4.7 terminal OH per nm²", "note": "2p3/2 of surface Ti bonded to 4 O, and to S of the species; its sort is unchecked against measurements", "r²SCAN": -0.49, "HSE06": -0.68, "PBEsol": -0.42}, {"member": "hydroxylated bixbyite In₂O₃(111), with 3.4 bridging OH per nm²", "note": "3d5/2 of surface In bonded to 5 O, and to S of the species; its sort is unchecked against measurements", "r²SCAN": 0.21, "HSE06": 0.2, "PBEsol": 0.2}, {"member": "hydroxylated rutile SnO₂(110), with 4.7 terminal OH and 4.7 bridging OH per nm²", "note": "3d5/2 of surface Sn bonded to 5 O, and to S of the species; its sort is unchecked against measurements", "r²SCAN": 0.08, "HSE06": 0.04, "PBEsol": 0.09}, {"member": "hydroxylated wurtzite ZnO(0001), with 5.6 bridging OH per nm²", "note": "2p3/2 of surface Zn bonded to 3 O, and to S of the species; its own record has a doubt; its sort is unchecked against measurements. Its polar slab has a field that, by a PBEsol test of one ending, lowers the top's lines against the substrate's own by roughly 0.2 eV, which can be most of a shift.", "r²SCAN": -0.15, "HSE06": -0.13, "PBEsol": -0.14}, {"member": "hydroxylated β-Ga₂O₃(010), with 5.8 terminal OH and 5.8 bridging OH per nm²", "note": "2p3/2 of surface Ga bonded to 4 O, and to S of the species; its sort is unchecked against measurements", "r²SCAN": 0.08, "HSE06": 0.05, "PBEsol": 0.1}], "agreement": {"margin": 0.1, "all methods": {"on_each_member's_sign": {"agree": 3, "disagree": 0, "too_close_to_tell": 2}, "on_each_pair's_order": {"agree": 8, "disagree": 0, "too_close_to_tell": 2}}, "HSE06 against r²SCAN": {"on_each_member's_sign": {"agree": 3, "disagree": 0, "too_close_to_tell": 2}, "on_each_pair's_order": {"agree": 9, "disagree": 0, "too_close_to_tell": 1}, "mean_difference": -0.05, "mean_absolute_difference_as_percent_of_the_mean_size": 28.7, "mean_absolute_difference_in_changes_between_members_as_percent_of_their_mean_size": 27.6}, "PBEsol against r²SCAN": {"on_each_member's_sign": {"agree": 3, "disagree": 0, "too_close_to_tell": 2}, "on_each_pair's_order": {"agree": 8, "disagree": 0, "too_close_to_tell": 2}, "mean_difference": 0.02, "mean_absolute_difference_as_percent_of_the_mean_size": 11.9, "mean_absolute_difference_in_changes_between_members_as_percent_of_their_mean_size": 10.4}}}]}